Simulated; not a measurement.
{"material": "amorphous Fe₇₁B₂₁Si₈", "nominal_atomic_percent": {"B": 21.0, "Fe": 71.0, "Si": 8.0}, "how_its_cells_were_made": "The learned potential PET-OMat-S 1.0 cooled 4 melts of about 100 atoms (starting temperature 2500 to 2700 K) at 69 to 74 K/ps, with its pressure corrected to DFT's, to 45% of their starting temperature, and then to 300 K in a few ps. VASP, in r²SCAN at one k-point, with collinear spin from a ferromagnetic start, then relaxed each glass's atoms and volume at 0 K. So fast a quench leaves more disorder than a real glass has, and the composition may really crystallise or unmix.", "cell": "Number 1 of 4. One cell's values scatter about the glass's.", "atoms_in_the_cell": {"B": 20, "Fe": 69, "Si": 8}, "structure": {"method": "A learned potential's quench, relaxed in r²SCAN by VASP.", "cubic_cell_side_angstrom": 10.053, "positions_angstrom": {"B": [[1.71, 5.75, 8.81], [8.16, 7.91, 1.88], [5.5, 7.18, 7.25], [5.64, 6.89, 3.74], [4.29, 6.67, 8.42], [0.67, 4.4, 1.96], [2.59, 8.7, 5.94], [1.48, 4.8, 5.38], [4.66, 8.41, 3.54], [0.41, 7.68, 6.79], [6.36, 0.44, 5.39], [3.08, 5.63, 5.12], [1.54, 0.88, 4.41], [5.67, 5.83, 2.24], [1.11, 1.6, 7.87], [8.44, 5.48, 5.49], [9.09, 3.05, 9.78], [5.65, 4.17, 5.98], [0.92, 2.52, 9.35], [0.07, 9.27, 9.38]], "Fe": [[1.82, 3.85, 7.52], [8.28, 8.51, 9.92], [6.48, 6.22, 5.72], [8.46, 5.02, 9.1], [3.04, 1.91, 8.57], [1.54, 9.39, 7.81], [9.13, 9.23, 7.47], [6.64, 8.55, 4.33], [2.63, 1.1, 6.2], [6.62, 8.86, 6.69], [9.52, 3.08, 7.79], [7.59, 4.28, 7.07], [7.63, 6.28, 3.34], [7.33, 1.66, 4.01], [3.48, 4.73, 9.2], [3.95, 8.65, 7.42], [6.03, 5.49, 8.44], [7.07, 2.6, 9.02], [9.51, 8.33, 3.38], [2.32, 4.79, 3.31], [9.63, 3.7, 5.5], [2.66, 9.13, 3.85], [5.22, 0.77, 7.5], [5.21, 0.26, 3.15], [2.32, 3.1, 1.02], [3.39, 1.96, 3.59], [4.45, 9.82, 5.3], [4.21, 4.21, 1.9], [8.67, 4.33, 1.32], [3.73, 6.66, 2.94], [5.97, 8.01, 1.86], [6.16, 4.36, 0.41], [2.81, 7.6, 9.43], [4.96, 4.94, 4.18], [5.27, 2.22, 5.2], [1.17, 2.86, 3.76], [2.34, 6.73, 7.15], [4.63, 6.42, 0.5], [0.01, 5.57, 6.96], [9.91, 5.43, 3.82], [9.51, 10.02, 1.3], [7.74, 7.08, 7.9], [0.16, 2.35, 1.34], [5.82, 2.15, 1.94], [4.27, 5.38, 6.77], [8.79, 7.47, 5.55], [1.04, 8.38, 0.85], [0.6, 4.5, 9.82], [2.18, 5.86, 0.95], [4.24, 7.39, 5.34], [1.47, 6.98, 4.98], [0.08, 1.33, 6.13], [7.28, 3.92, 4.82], [0.22, 7.17, 8.91], [3.55, 8.71, 1.51], [5.66, 8.23, 9.18], [7.64, 1.61, 6.72], [3.27, 3.53, 5.5], [6.77, 4.12, 2.65], [1.57, 0.6, 9.98], [3.7, 1.12, 1.3], [4.97, 3.16, 7.62], [0.68, 9.25, 5.37], [9.65, 6.45, 1.33], [9.66, 0.96, 3.59], [7.54, 9.81, 2.51], [7.23, 6.46, 0.58], [9.28, 1.06, 9.08], [5.95, 0.16, 0.57]], "Si": [[8.97, 3.2, 3.26], [3.79, 9.86, 9.38], [7.19, 0.08, 8.59], [8.41, 9.82, 5.18], [7.97, 1.82, 1.21], [4.71, 2.65, 9.93], [1.47, 7.18, 2.75], [1.61, 0.62, 2.29]]}}, "density": {"method": "The volume that VASP's r²SCAN gave after the learned potential's quench.", "known_error": "Against 31 measured amorphous metals it was 3% high on average, and its root-mean-square error in a change was 9%.", "g_per_cm3": 7.02}}